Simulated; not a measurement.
{"formula": "Lu3Ru2Pd", "space_group": "P4/mmm", "property": "relaxed structure and formation energy", "method": {"name": "r²SCAN", "program": "dft", "known_error": "On alloys and other crystals with few anions or none in our tests, it missed measured formation enthalpies by 0.05 eV per atom and volumes by 1.5% on average. Its competing phases and elements may have used any of our builds. Put on one zero, their energies agreed within 0.13 meV per atom in nine of ten, but about one magnetic run in fifty ended in another state."}, "notes": ["A learned potential took the relaxation's first steps, and DFT finished it. No distortion of lower symmetry was looked for, except any that an order of spins or orbitals brings, so the crystal may be unstable against one.", "The hull is built from a list of measured and predicted phases of these elements, in the same method. Most of those were relaxed by a learned potential and then loosely by DFT, which in a few left the potential's cell as it was.", "In our tests the cohesive energies of 22 transition metals missed by 0.4 eV per atom on average, and a compound carries its elements' errors in proportion.", "The states at the Fermi level are averaged over about 0.1 eV.", "A label such as Lu1 counts that element's sites, in the structure's order.", "The formation energy is relative to hcp Lu (ferromagnetic in r²SCAN, unlike the real metal; the moments lower that metal by about 25 meV per Lu atom), hcp Ru and fcc Pd (ferromagnetic in r²SCAN, unlike the real metal; the moments lower that metal by about 10 meV per Pd atom).", "Our list of phases has no other structure of this formula, so none was compared."], "values": {"formation_energy_eV_per_atom": -0.689, "energy_above_hull_meV_per_atom": 0, "cohesive_energy_eV_per_atom": 5.64, "band_gap_eV": 0.0, "states_at_fermi_level_per_eV_per_atom": 0.35, "unenhanced_sommerfeld_coefficient_mJ_per_K2_per_mol_of_atoms": 0.83, "density_g_per_cm3": 12.35, "volume_Å3_per_atom": 18.68, "magnetic_order": "none", "dimensions_of_bonding": 3, "is_polar": false, "nearest_neighbours_Å": {"Lu–Ru": 2.83, "Lu–Pd": 2.95}, "neighbours": {"Lu1": "8 Ru at 2.91 Å and 6 Lu (2 at 3.23 and 4 at 3.36 Å)", "Lu2": "4 Ru at 2.83 Å, 4 Pd at 2.95 Å and 6 Lu (1 at 3.23, 4 at 3.36 and 1 at 3.49 Å)", "Ru": "8 Lu (4 at 2.83 and 4 at 2.91 Å), 1 Pd at 3.29 Å and 5 Ru (4 at 3.36 and 1 at 3.37 Å)", "Pd": "8 Lu at 2.95 Å, 2 Ru at 3.29 Å and 4 Pd at 3.36 Å"}, "lowest_mixture_of_other_formulas": [{"formula": "Lu5Ru4Pd", "space_group": "P4/mmm", "share_of_atoms": 0.556, "formation_energy_eV_per_atom": -0.592, "structure_is_by_analogy": true}, {"formula": "Lu2RuPd", "space_group": "P4/mmm", "share_of_atoms": 0.444, "formation_energy_eV_per_atom": -0.79, "structure_is_from": "Alexandria"}], "energy_above_that_mixture_meV_per_atom": -9}, "structure": {"cell": {"a": 3.357, "c": 9.948}, "sites": [["Lu", "1a", 0, 0, 0], ["Lu", "2g", 0, 0, 0.3246], ["Ru", "2h", 0.5, 0.5, 0.1692], ["Pd", "1d", 0.5, 0.5, 0.5]], "relaxed_in": "r²SCAN", "before_relaxation": {"source": "a calculated one from the Open Quantum Materials Database", "space_group": "P4/mmm", "cell": {"a": 3.372, "c": 9.996}, "sites": [["Lu", "1a", 0, 0, 0], ["Lu", "2g", 0, 0, 0.3246], ["Ru", "2h", 0.5, 0.5, 0.1695], ["Pd", "1d", 0.5, 0.5, 0.5]]}}, "notes_on_the_results": {"notes": ["The relaxed crystal is itself among the listed phases, one from OQMD.", "No lower state came from starting with parallel spins."]}, "run_times": {"relaxation_and_ground_state": ["The learned potential PET-MAD, first guess at the structure, which DFT may not use (6 atoms): 9 s on 4 vCPUs (Intel Xeon).", "r²SCAN single point, 5 runs (6 atoms): from 10 s (288 k-points, light settings) to 21 s (768 k-points) on 4 vCPUs (Intel Xeon), summing to 69 s.", "r²SCAN relaxation (6 atoms, 324 k-points, 5 steps): 17 s on 4 vCPUs (Intel Xeon).", "r²SCAN relaxation (6 atoms, 768 k-points, 4 steps): 7 s on 16 vCPUs (Intel Xeon).", "r²SCAN single point with band energies (6 atoms, 392 k-points, bands at 196 k-points): 29 s on 4 vCPUs (Intel Xeon).", "Together these used 10 vCPU-minutes."]}}